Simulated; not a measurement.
{"formula": "LiNbO3", "space_group": "R3c", "property": "point defect", "of": {"defect": "O vacancy"}, "method": {"name": "HSE06 supercell at one k-point, with the atoms relaxed from where r²SCAN left them after a search in PBEsol, and corrected for its size, with r²SCAN's changes of energy in a larger supercell of 190 atoms", "program": "VASP 6.6.1, with our DFT code for the band gap and the permittivities, and pydefect 0.10.1 for the correction", "known_error": "Seven anion vacancies' levels were 0.5 eV from measured ones on average; those tests had no larger supercell and no relaxation in the hybrid."}, "notes": ["Charges from +2 to 0 were calculated, in a supercell of 80 atoms whose images lie 10.3 Å apart. There, at one mean-value k-point, away from Γ, VASP relaxed six defect structures with PBEsol, and then, with r²SCAN, the best at each charge that the defect held. A relaxation stops, often at its first step in the second functional, once it is predicted to gain under 4 meV more in the first or 8 meV in the second, and that gain is counted. One that runs out of steps may have up to 50 meV left. The size correction (after Kumagai and Oba) uses a static permittivity of 24 to 39 by axis.", "In such a compound of Nb, HSE06's gap may be too wide as well as too narrow, and the levels' depths err with it.", "The remaining notes are on the crystal's structure and ground state.", "In a wide-gap oxide of Ti, V, Nb, Ta, Mo or W, the gap in r²SCAN is typically 0 to 15% below the measured edge of absorption, by our tests."], "caution": "Some of these results are doubtful; see the notes after them.", "structure": {"cell": {"a": 5.137, "c": 13.885}, "sites": [["Li", "6a", 0, 0, 0], ["Nb", "6a", 0, 0, 0.2178], ["O", "18b", 0.0448, 0.3436, 0.2808]], "relaxed_in": "r²SCAN", "starting_structure": "a measured one from the Crystallography Open Database"}, "values": {"host_band_gap_eV": 5.12, "stable_charges": [2, 1, 0], "further_charges_may_be_stable": true, "transition_levels": [{"charges": "+2/+1", "above_valence_band_eV": 4.13, "below_conduction_band_eV": 0.99}, {"charges": "+1/0", "above_valence_band_eV": 4.49, "below_conduction_band_eV": 0.63}], "capture_of_a_carrier": {"charge_before": 1, "captures": "hole", "zero_phonon_line_eV": 4.13, "relaxation_energy_eV": 1.08, "mean_phonon_energy_meV": 74, "huang_rhys_factor": 14.6, "classical_barrier_to_nonradiative_capture_eV": 2.14, "emission_peak_if_radiative_eV": 3.04, "emission_width_at_300_K_eV": 0.71}}, "ground_state": {"method": "r²SCAN", "program": "our DFT code", "energy_above_hull_meV_per_atom": 0, "magnetic_order": "none"}, "notes_on_the_results": {"notes": ["VASP then relaxed the perfect cell and three of the defect's structures in HSE06, on the same lattice. The perfect cell's atoms moved by up to 0.03 Å, which gained 0.18 eV, and the defect's structures were given the same moves beforehand. The valence-band top is the perfect cell's highest level, moved by r²SCAN's step from its k-point to the true top. The gap of 5.12 eV is HSE06's by our DFT code on r²SCAN's structure, plus the 0.09 eV by which relaxing widened it at the cell's k-point.", "With r²SCAN, VASP also relaxed the states that are stable or nearly so in a larger supercell, of 190 atoms whose images lie 13.7 Å apart, and corrected them likewise. That changed their energies by −0.09 eV at +2, −0.06 eV at +1 and −0.02 eV at 0. HSE06 wasn't run in that cell, and its energies at those charges are given the same changes.", "As the Fermi level rises through the gap, the defect's charge goes from +2 to +1, then 0. (+2/+1) lies 4.13 eV above the valence-band top and 0.99 eV below the conduction-band bottom. (+1/0) lies 4.49 eV above the valence-band top and 0.63 eV below the conduction-band bottom. No negative state was found to be stable in the gap.", "Counting from the valence-band top, the study from r²SCAN's energies, in HSE06's gap of 5.03 eV on r²SCAN's structure, has (+2/+1) at 4.04 eV; (+1/0) at 4.34 eV. Not all of that study's levels are settled.", "At a charge of +2, its 2 nearest Nb (at first 1.86 to 2.13 Å away) move by 0.2 to 0.5 Å outwards, and its 2 nearest Li (at first 2.07 to 2.25 Å away) move about 0.25 Å outwards. At a charge of +1, with one unpaired electron and 71% of the atoms' spin on one Nb, its 2 nearest Nb (at first 1.86 to 2.13 Å away) move about 0.2 Å outwards, and its 2 nearest Li (at first 2.07 to 2.25 Å away) move about 0.2 Å outwards. At a charge of 0, its 2 nearest Nb (at first 1.86 to 2.13 Å away) move about 0.1 Å outwards, and its 2 nearest Li (at first 2.07 to 2.25 Å away) move about 0.1 Å outwards.", "The defect's own relaxation in HSE06 gained 0.02 eV at +2, 0.03 eV at +1 and 0.03 eV at 0.", "At a charge of +1 the defect can capture a hole from the valence-band top, which frees 4.13 eV. The atoms then move, by 2.5 amu^½ Å in mass-weighted distance, and give 1.08 eV to phonons, so the emission peaks at 3.04 eV. Of that relaxation, 0.37 eV is the correction for the cell's size, mostly for the ions' polarisation beyond it. The motion and its forces are only those within the cell. By the forces that set off that motion, the phonons' mean energy is 74 meV, and so the Huang–Rhys factor is 15. That makes the band 0.67 eV wide at half its height in the cold, and 0.71 eV at 300 K. The two states' parabolas cross 2.1 eV up, which is the classical barrier to capture without light. Any error in HSE06's gap passes into these energies. Stiff modes rule the phonons' mean energy, so the Huang–Rhys factor is a lower bound. In our one test, HSE06 put the emission of C in GaN 0.6 eV too low.", "No run was made at a negative charge, since the search stops where PBEsol shows no level of the defect's own for more electrons, so such a state isn't ruled out."]}, "run_times": {"this_property": ["Our DFT code, r²SCAN single point (10 atoms, 108 k-points): 6 s on 4 vCPUs (AMD EPYC).", "Our DFT code, HSE06 single point with band energies (10 atoms, 4×4×4 k-mesh, bands at 5 k-points): 23 s on 16 vCPUs (AMD EPYC).", "Our DFT code, r²SCAN single point with band energies (10 atoms, 6×6×6 k-mesh, bands at 4 k-points): 8 s on 4 vCPUs (AMD EPYC).", "Our DFT code, r²SCAN DFPT Γ-point phonons, permittivity and Born charges with their ground state (10 atoms, 108 k-points, 108-point k-mesh for the density and further k-points of its own for the field's response): 26 s on 4 vCPUs (AMD EPYC 9R45).", "pydefect, finite-size charge corrections, 12 runs: 2 to 3 s each on 4 vCPUs, summing to 29 s.", "Its runs, timed or not, include those on the perfect crystal, and the semilocal search for the defect's structures."]}}